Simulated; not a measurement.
{"formula": "LiIn", "space_group": "Fd-3m", "property": "relaxed structure and ground state", "method": {"name": "PBE0", "program": "dft", "in_general": "The crystal is relaxed with density functional theory in a plane-wave PAW code, using PBE0, a hybrid functional with a quarter of exact exchange, with spin. DFT starts from a learned potential's guess (PET-MAD or PET-OMat) where that lies near the starting structure, and from the starting structure too where the guess goes far. A few collinear magnetic orders are tried wherever a moment survives, and the relaxation keeps the starting symmetry unless such an order lowers it. All this is at 0 K, for perfectly ordered crystals, without zero-point energy, spin–orbit coupling, a Hubbard U or long-range dispersion forces. Here r²SCAN relaxes each crystal first and searches its magnetic orders. PBE0 then relaxes it again on a coarser k-mesh, and its energy is corrected to the usual mesh by the change that r²SCAN shows between the two. In HSE06, where we tested it, that leaves an error of about 2 meV per atom in an insulator, and up to 20 in a metal. Where both functionals give a crystal no moments and a gap of over 0.15 eV, and r²SCAN shows that the coarser mesh displaces its structure, that is corrected in the same way."}, "notes": ["PBE0 began from r²SCAN's result, and ran on a coarser k-mesh. Its energy is corrected to the usual mesh by the change that r²SCAN shows between the two, which in a metal leaves it uncertain by 5 to 20 meV per atom."], "structure": {"origin_choice": 2, "cell": {"a": 6.801}, "sites": [["Li", "8a", 0.125, 0.125, 0.125], ["In", "8b", 0.375, 0.375, 0.375]], "relaxed_in": "PBE0", "starting_structure": "a measured one from the Crystallography Open Database", "before_relaxation": {"space_group": "Fd-3m", "origin_choice": 2, "cell": {"a": 6.786}, "sites": [["Li", "8a", 0.125, 0.125, 0.125], ["In", "8b", 0.375, 0.375, 0.375]]}}, "values": {"volume_Å3_per_atom": 19.66, "density_g_per_cm3": 5.14, "formation_energy_eV_per_atom": -0.348, "band_gap_eV": 0.0, "magnetic_order": "none"}, "measured": ["Measured at an unlisted temperature: a = 6.786 Å (Zeitschrift für Physikalische Chemie, Abteilung B: Chemie der Elementarprozesse, Aufbau der Materie 20, 245, 1933; COD 1539527). Cells that old were often given in kX units, and so may be 0.2% too short. The relaxed volume is 0.7% larger."], "notes_on_the_results": {"notes": ["Relaxed LiIn: space group Fd-3m, 4 atoms in the primitive cell, 19.66 Å³ per atom, 5.14 g/cm³", "Neighbours: Li has 4 Li at 2.95 Å and 10 In (4 at 2.95 and 6 at 3.40 Å). In has 10 Li (4 at 2.95 and 6 at 3.40 Å) and 4 In at 2.95 Å.", "Formation energy: −0.348 eV per atom, from bcc Li (space group Im-3m) and tetragonal In (space group I4/mmm).", "Magnetism: no moments.", "r²SCAN had relaxed the crystal to 19.88 Å³ per atom.", "Band gap (PBE0): none, so it is a metal."]}, "run_times": {"this_calculation": ["r²SCAN single point, 5 runs (4 atoms): from 2 s (7×7×7 k-mesh) to 4 s (14×14×14 k-mesh) on 4 vCPUs, summing to 17 s.", "r²SCAN relaxation, 2 runs (4 atoms, 4 steps): 7 s (8×8×8 k-mesh) and 20 s (14×14×14 k-mesh) on 4 vCPUs (Intel Xeon).", "PBE0 relaxation (4 atoms, 7×7×7 k-mesh, 4 steps): 44 s on 16 vCPUs (AMD EPYC).", "Together these used 15 vCPU-minutes."]}}